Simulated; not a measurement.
{"formula": "Ba3CuTi2O8", "space_group": "C2/m", "property": "band gap", "method": {"name": "HSE06, without phonons or spin–orbit coupling", "program": "dft", "known_error": "In our tests on nine magnetic oxides of copper, HSE06's gap was always wider than the measured one, by 1.4 eV on average."}, "notes": ["The least direct gap is taken within one spin.", "HSE06's band edges were sought on its k-mesh, at points where the ground state's bands lie at or near their edges, and where its own levels pointed to a narrower gap. So a place that symmetry doesn't fix is usually taken from those bands, and is only rough.", "Excitations within a partly filled d shell can absorb light far below this gap.", "Coordinates of k are in the reciprocal axes of the conventional cell.", "The remaining notes are on the crystal's structure and ground state.", "r²SCAN can choose the wrong magnetic order, or give one to a crystal that really has none."], "caution": "The crystal's structure or ground state is in some doubt; see the notes after the results.", "structure": {"cell": {"a": 9.805, "b": 5.928, "c": 7.457, "beta": 92.57}, "sites": [["Ba", "2a", 0, 0, 0], ["Ba", "4i", 0.3351, 0, 0.3501], ["Cu", "2c", 0, 0, 0.5], ["Ti", "4i", 0.3267, 0, 0.7798], ["O", "4i", 0.1576, 0, 0.6624], ["O", "4i", 0.3166, 0, 0.0167], ["O", "8j", 0.086, 0.2561, 0.309]], "relaxed_in": "r²SCAN", "starting_structure": "a calculated one from the Alexandria database"}, "values": {"band_gap_eV": 3.89, "gap_type": "indirect", "valence_top_at": "zone-boundary point k = (1, 0, 0)", "conduction_bottom_at": "near k = (0.06, 0.38, −0.04)", "least_direct_gap_eV": 3.94, "least_direct_gap_at": "zone-boundary point k = (0, 0, 0.5)", "sizes_of_the_largest_moments_within_atomic_spheres_μB": {"Cu": 0.78}}, "ground_state": {"method": "r²SCAN", "program": "dft", "energy_above_hull_meV_per_atom": 76, "band_gap_eV": 1.29, "magnetic_order": "ferromagnetic", "kind_of_order_is_decided_in_this_method": false}, "notes_on_the_results": {"notes": ["Both edges belong to the minority spin.", "The remaining notes are on the crystal's structure and ground state.", "The crystal's relaxation began in space group P-3m1 with 14 atoms in the primitive cell, and didn't keep that symmetry.", "The magnetic order is undecided, since the lowest states are too close to rank with confidence."]}, "run_times": {"this_property": ["HSE06 single point with band energies (14 atoms, 36 k-points, bands at 6 k-points, spin-polarised): 39 s on 16 vCPUs (AMD EPYC)."]}}